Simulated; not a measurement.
{"formula": "CsBBr4", "space_group": "Cmcm", "property": "orbital make-up of the electronic states", "method": {"name": "r²SCAN+rVV10, with Löwdin's projections of the states", "program": "our DFT code", "known_error": "In our tests on 61 crystals, our DFT code and VASP agreed within 0.05 eV on a centre and 1 point on a share nine times in ten, but another choice of orbitals often changes a share by 10 to 60% of itself, and typically moves a centre by 0.1 eV, or by 0.3 for an early metal's d and 0.7 for a metal's p."}, "notes": ["Our DFT code projects the states on free atoms' orbitals, made orthogonal by Löwdin's method, and our own script averages over energy, so counts and shares are approximate.", "A shell's centre is the mean energy of the middle 80% of its filled states, over all its element's atoms, and its marks are the means around their 10% and 90% points. Its count includes its share of the bonds, so a formally empty shell has one too.", "Energies are from the valence-band top, and states are counted down to −17 eV. A shell may have gaps between its marks, so its centre is a mean and needn't be a level. Weight in a distant band can pull a mark far out, and the centre too.", "The shares of the highest filled and the lowest empty state are means over any states that are degenerate with them. Those within 0.3 eV can differ, since a flatter band nearby can outweigh that state.", "The empty d shell of Cs isn't projected on, so the other atoms' shares take in part of that weight.", "These states are calculated without spin–orbit coupling, which would split Br 4p and Cs 5p.", "The remaining notes are on the crystal's structure and ground state.", "The gap of a halide in r²SCAN+rVV10 is typically 25 to 35% too narrow, by our tests."], "caution": "Some of these results are doubtful; see the notes after them.", "structure": {"cell": {"a": 9.995, "b": 8.964, "c": 10.514}, "sites": [["Cs", "4c", 0, 0.2108, 0.25], ["B", "4c", 0, 0.6998, 0.25], ["Br", "8f", 0, 0.1671, 0.5945], ["Br", "8g", 0.1647, 0.568, 0.25]], "relaxed_in": "r²SCAN+rVV10", "starting_structure": "a calculated one, made by putting other elements into a structure from the Materials Project or the Crystallography Open Database and relaxing it with the learned potential PET-OMat"}, "values": {"filled_shells": {"Cs 5p": {"electrons_per_atom": 6.0, "centre_eV": -6.54, "lower_mark_eV": -6.7, "upper_mark_eV": -6.1}, "B 2p": {"electrons_per_atom": 2.2, "centre_eV": null, "lower_mark_eV": null, "upper_mark_eV": -3.2}, "Br 4p": {"electrons_per_atom": 5.3, "centre_eV": -1.36, "lower_mark_eV": -4.2, "upper_mark_eV": -0.2}}, "shares_within_0.3_eV_of_the_valence_band_top_percent": {"Br 4p": 99, "the rest": 1}, "shares_within_0.3_eV_of_the_conduction_band_bottom_percent": {"Br 4p": 32, "B 2p": 2, "the rest": 65}, "shares_of_the_highest_filled_state_percent": {"Br 4p": 100}, "shares_of_the_lowest_empty_state_percent": {"Br 4p": 34, "the rest": 66}}, "ground_state": {"method": "r²SCAN+rVV10", "program": "our DFT code", "energy_above_hull_meV_per_atom": 58, "magnetic_order": "none"}, "notes_on_the_results": {"notes": ["Part of B 2p lies far down, among the s bands, which pull its lower mark down to −13.8 eV, and can pull its centre too, which comes out at −6.10 eV, so neither is given as a value.", "The highest energy at which Cs 5p holds most of the states is −6.43 eV, and the next band begins 0.10 eV above that.", "The rest of the states lies in shells that aren't named, such as most elements' outer s, or in no orbital, as between the atoms. At the conduction-band bottom it is so large that the named shells are a poor description. Most metals' empty p shells aren't projected on, so their neighbours' counts and shares take in part of that weight.", "The remaining notes are on the crystal's structure and ground state.", "The crystal lies 58 meV per atom above another structure of this formula, one built by analogy with a form of CsFeI₄, in space group P2_1/c."]}, "run_times": {"this_property": ["Our DFT code, r²SCAN+rVV10 single point with density of states (12 atoms, 48 k-points, 486-point k-mesh for the density of states): 34 s on 16 vCPUs (Intel Xeon)."]}}